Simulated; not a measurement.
{"formula": "RbPdVS4", "space_group": "I4/mcm", "property": "Bader charges", "method": {"name": "r²SCAN+rVV10, with Bader's analysis of the density", "program": "our DFT code", "known_error": "In our tests on over 100 crystals, our DFT code's and VASP's mean charges of an element differed by 0.01 e in the median, and by about 0.3 e at most, in perchlorates, where our DFT code's match a calculation with all the electrons."}, "notes": ["A Bader charge is not an oxidation state: in a salt it's usually smaller, and in an alloy it also counts how the atoms share the space.", "Our own script averages the atoms' charges, and gives any maximum of the density on a bond between two like atoms of a non-metal or metalloid to those atoms.", "The remaining notes are on the crystal's structure and ground state.", "The gap in r²SCAN+rVV10 is typically 20 to 30% too narrow, by our tests."], "structure": {"cell": {"a": 8.245, "c": 11.448}, "sites": [["Rb", "4a", 0, 0, 0.25], ["Pd", "4d", 0, 0.5, 0], ["V", "4b", 0, 0.5, 0.25], ["S", "16l", 0.1477, 0.6477, 0.1375]], "relaxed_in": "r²SCAN+rVV10", "starting_structure": "a calculated one from the Open Quantum Materials Database"}, "values": {"mean_charges_e": {"Rb": 0.84, "Pd": 0.33, "V": 1.58, "S": -0.69}, "mean_basin_volumes_Å3": {"Rb": 27.2, "Pd": 22.6, "V": 9.5, "S": 31.2}}, "ground_state": {"method": "r²SCAN+rVV10", "program": "our DFT code", "energy_above_hull_meV_per_atom": 0, "magnetic_order": "none"}, "notes_on_the_results": {"notes": ["The basins leave out 5% of the cell, where the density is under 0.001 electrons per bohr³."]}, "run_times": {"this_property": ["Our DFT code, r²SCAN+rVV10 single point with Bader charges (14 atoms, 5×5×5 k-mesh): 33 s on 4 vCPUs (AMD EPYC)."]}}